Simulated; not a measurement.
{"property": "XPS core-level shifts at a defect", "host": "wurtzite GaN", "formula": "GaN", "space_group": "P6_3mc", "defect": "a vacancy of Ga next to a vacancy of N", "symbol": "v_Ga–v_N(0)", "charge": 0, "series": ["Core-level shifts of the host's atoms around native defects in wurtzite GaN"], "method": "Every value is calculated by DFT, and not measured, in the plane-wave PAW program VASP 6.6.1. The cell has 156 sites, on a lattice from r²SCAN in our DFT code, with one mean-value k-point, a cutoff of 410 eV, a finer grid for the density than usual and the PAW files Ga_d_GW and N. The start is the lowest state of this charge in an earlier search of many sites, shapes and spins, in r²SCAN and HSE06. Its relaxation is in the meta-GGA r²SCAN, as a closed shell. That state's bonds, charges and core levels are used to choose at most three atoms, within 5.5 Å of the defect. On that structure, r²SCAN, the screened hybrid HSE06 and the GGA PBEsol give each one's binding energy as the difference of two total energies (ΔSCF), without and with a whole core hole. Its electron leaves the cell, the valence electrons relax, and the atoms and the other core electrons are held. The hole has no spin, and there is no spin–orbit coupling. Such an energy holds a constant of the PAW file, so only its shift is given, from a reference in the same supercell. Our own code aligns each cell with the perfect one by its far atoms' core levels, and takes out the potential of a charged defect's images, as Kumagai and Oba's point charges (Phys. Rev. B 89, 195205) in the crystal's calculated static permittivity. Bader charges are from critic2, with the smooth valence density summed in the whole density's basins, so they can differ from all-electron ones. The warm-ups start from neutral atoms' density, which in a charged cell draws a harmless warning from VASP's mixer (BRMIX).", "definitions": "A positive shift is to a higher binding energy. It's that between two peaks of one sample, with one Fermi level, in the limit of few defects. A defect that moves the Fermi level also moves all the peaks together, which isn't counted. A charged defect's own potential is counted, with no screening by free carriers or by a nearby defect of the other sign. The initial-state part is from the Kohn–Sham core level in the ground state, and the screening part is the rest, which is negative where the electrons screen the hole better than at the reference. The final state is the one that an SCF with a closed shell reached, and there are no satellites, widths or intensities. Few atoms lie beside a dilute defect, so a shift doesn't show that its peak could be seen. A small v is a vacancy.", "lab_check": "This method missed its lab check, whose mark was a mean miss of 25%. On 36 shifts of a host's atom with one or two known bonds changed, r²SCAN's mean miss was 0.63 eV, or 56% of the measured shifts' mean size (59% in HSE06 and 52% in PBEsol). Of the 34 that were measured at 0.3 eV or more, it gave 33 the right sign and 1 almost no shift, but it gave the smaller shift of Si–H in silicon the wrong sign. All are lines of O, C, Si, Ge or As, so no metal's line was checked, and none was measured at a lone defect in a bulk crystal. They are of the same bond at a surface, at an interface or in a film, where its strain, screening and charge differ. Our shift was too large in 13 of the 14 where our defect was charged (mostly O–H), and too small in 15 of the 22 where it was neutral. On 6 shifts between two forms of a guest, mostly in heavily doped or implanted samples, r²SCAN's mean miss was 2.55 eV (89%), with every sign right. Most of that miss is from two shifts in SiO₂ between forms of opposite charge, which it made about 2.5 times too large.", "known_error": "In our tests in r²SCAN, a cell about twice as large moved 35 shifts at 16 charged defects by a mean 0.02 eV (1.5% of their mean size) and at most 0.08, and 12 shifts at 6 neutral ones by a mean 0.04 eV (6%) and at most 0.15, at a deep defect in silicon. A cutoff of 600 eV with harder PAW files for the light elements moved 20 shifts by a mean 0.01 eV (0.7%). Like atoms' core levels in the perfect cells differ by up to 0.04 eV, and mostly by under 0.01, so a shift of under 0.1 eV means little. Searching 61 defects again, with three times the random moves, found a lower state at 7 of their 183 stable charges (4%).", "lines": [{"line": "Ga 2p", "atom": "Ga4", "which": "the Ga whose bonds the defect changes most, or one of several such, which is on or near a site of its own, 2.3 Å from the nearest part of the defect", "neighbours_in_r²SCAN": "3 N at 1.86 to 1.88 Å", "Bader_charge_in_r²SCAN_e": 1.49, "against": "the line of Ga in the perfect crystal", "note": "With the hole the lowest empty level lies only 0.03 eV in r²SCAN and 0.03 eV in PBEsol above the highest filled one, at this k-point. So some charge may have fallen towards that hole, or another final state may lie close by, and this shift is less sure.", "shift_eV": {"r²SCAN": 1.0, "HSE06": 1.17, "PBEsol": 0.92}, "agreement_between_methods": "The three methods agree on the sign. They span 0.25 eV, or 24% of their mean size.", "parts_in_r²SCAN_eV": {"initial_state": 1.18, "screening": -0.18}, "alignment_and_images_included_in_r²SCAN_eV": -0.15, "reference_sites_in_r²SCAN": [{"neighbours": "4 N at 1.95 Å", "Bader_charge_e": 1.61}]}, {"line": "N 1s", "atom": "N3", "which": "the N whose bonds the defect changes most, or one of several such, which is on or near a site of its own, 2.1 Å from the nearest part of the defect", "neighbours_in_r²SCAN": "3 Ga at 1.85 to 1.86 Å", "Bader_charge_in_r²SCAN_e": -1.57, "against": "the line of N in the perfect crystal", "shift_eV": {"r²SCAN": -1.56, "HSE06": -1.62, "PBEsol": -1.5}, "agreement_between_methods": "The three methods agree on the sign. They span 0.12 eV, or 8% of their mean size.", "parts_in_r²SCAN_eV": {"initial_state": -1.55, "screening": -0.01}, "alignment_and_images_included_in_r²SCAN_eV": -0.15, "reference_sites_in_r²SCAN": [{"neighbours": "4 Ga at 1.95 Å", "Bader_charge_e": -1.61}]}, {"line": "Ga 2p", "atom": "Ga10", "which": "of the Ga at and around the defect, the one with the largest negative initial-state shift, which is on or near a site of its own, 3.1 Å from the nearest part of the defect", "neighbours_in_r²SCAN": "4 N at 1.86 to 2.00 Å", "Bader_charge_in_r²SCAN_e": 1.62, "against": "the line of Ga in the perfect crystal", "shift_eV": {"r²SCAN": -0.64, "HSE06": -0.67, "PBEsol": -0.61}, "agreement_between_methods": "The three methods agree on the sign. They span 0.06 eV, or 9% of their mean size.", "parts_in_r²SCAN_eV": {"initial_state": -0.63, "screening": -0.01}, "alignment_and_images_included_in_r²SCAN_eV": -0.15, "reference_sites_in_r²SCAN": [{"neighbours": "4 N at 1.95 Å", "Bader_charge_e": 1.61}]}], "structure_in_r²SCAN": {"shape": "A 4-fold site of N is empty. A 4-fold site of Ga is empty. The two empty sites are 1.95 Å apart.", "largest_force_eV_per_Å": 0.02, "triplet_above_the_closed_shell_at_this_structure_and_k_point_eV": 1.06, "nearest_and_most_shifted_atoms": {"columns": "atom, x, y and z (Å from the defect's middle), Bader charge (e), and initial-state shift (eV; Ga 2p and N 1s) from its own site in the perfect crystal, or for one of the defect's own atoms from its reference", "rows": ["N1 -0.774 -2.400 -0.368 -1.57 -1.52", "N2 -0.773 -0.449 2.382 -1.57 -1.48", "N3 -2.479 0.533 -0.369 -1.57 -1.55", "Ga4 0.768 2.626 0.452 +1.49 +1.18", "Ga5 2.664 -0.655 0.454 +1.49 +1.17", "Ga6 0.758 0.435 -2.696 +1.51 +1.09", "Ga7 -2.341 -3.154 0.305 +1.62 -0.62", "Ga8 -2.344 0.432 2.862 +1.62 -0.59", "Ga9 -0.794 -2.248 2.865 +1.62 -0.59", "Ga10 -3.916 -0.444 0.303 +1.62 -0.63", "Ga11 -2.405 0.462 -2.217 +1.62 -0.50", "Ga12 0.756 0.433 2.902 +1.62 -0.30", "Ga13 0.740 -3.203 0.322 +1.62 -0.48", "Ga14 -0.798 -2.317 -2.219 +1.62 -0.50", "Ga15 -2.407 2.244 0.321 +1.62 -0.49", "N16 2.388 3.194 -0.322 -1.60 +0.62"]}, "primitive_cell_Å": ["3.1839 0.0000 0.0000", "-1.5920 2.7574 0.0000", "0.0000 0.0000 5.1846"], "supercell_matrix": [[3, -1, 1], [-2, -3, 2], [1, -2, -2]], "nearest_image_Å": 12.6}, "run_times": ["r²SCAN relaxation in VASP, with core levels and a triplet's single point (154 atoms): 2,203 s on 16 vCPUs (AMD EPYC).", "r²SCAN relaxation of the perfect cell in VASP, with core levels (156 atoms): 701 s on 16 vCPUs (AMD EPYC).", "r²SCAN single point in VASP, and its Bader charges in critic2, 2 runs (154 to 156 atoms): 524 to 605 s each on 16 vCPUs (AMD EPYC).", "r²SCAN single points without a core hole and with each, in VASP, from a semilocal warm-up, 3 runs (154 to 156 atoms): 970 to 1,348 s each on 16 vCPUs (AMD EPYC).", "HSE06 single point without a core hole, in VASP, from a semilocal warm-up, 2 runs (154 to 156 atoms): 2,403 to 3,015 s each on 16 vCPUs (AMD EPYC).", "HSE06 single point with a core hole, in VASP, from a semilocal warm-up, 5 runs (154 to 156 atoms): 1,786 to 3,097 s each on 16 vCPUs (AMD EPYC, Intel Xeon).", "PBEsol single points without a core hole and with each, in VASP, from a semilocal warm-up, 3 runs (154 to 156 atoms): 486 to 1,407 s each on 16 vCPUs (AMD EPYC).", "PBEsol single point without a core hole, in VASP, from a semilocal warm-up (156 atoms): 181 s on 16 vCPUs (Intel Xeon)."]}